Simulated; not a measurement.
{"formula": "C20H30MnN16O4S2", "space_group": "P-1", "property": "orbital make-up of the electronic states", "method": {"name": "r²SCAN+rVV10, with Löwdin's projections of the states", "program": "our DFT code", "known_error": "In our tests on 61 crystals, our DFT code and VASP agreed within 0.05 eV on a centre and 1 point on a share nine times in ten, but another choice of orbitals often changes a share by 10 to 60% of itself, and typically moves a centre by 0.1 eV, or by 0.3 for an early metal's d and 0.7 for a metal's p."}, "notes": ["Our DFT code projects the states on free atoms' orbitals, made orthogonal by Löwdin's method, and our own script averages over energy, so counts and shares are approximate.", "A shell's centre is the mean energy of the middle 80% of its filled states, over all its element's atoms, and its marks are the means around their 10% and 90% points. Its count includes its share of the bonds, so a formally empty shell has one too.", "Energies are from the valence-band top, and states are counted down to −12 eV. A shell may have gaps between its marks, so its centre is a mean and needn't be a level. Weight in a distant band can pull a mark far out, and the centre too.", "The shares of the highest filled and the lowest empty state are means over any states that are degenerate with them. Those within 0.3 eV can differ, since a flatter band nearby can outweigh that state.", "The rest of the states lies in shells that aren't named, such as most elements' outer s, or in no orbital, as between the atoms. Most metals' empty p shells aren't projected on, so their neighbours' counts and shares take in part of that weight.", "The remaining notes are on the crystal's structure and ground state.", "Without a U, the gap in r²SCAN+rVV10 of a compound with moments on an open d shell can be several times too narrow.", "r²SCAN+rVV10 can choose the wrong magnetic order, or give one to a crystal that really has none."], "caution": "Some of these results are doubtful; see the notes after them.", "values": {"filled_shells": {"Mn 3d": {"electrons_per_atom": 5.2, "centre_eV": -1.81, "lower_mark_eV": -5.0, "upper_mark_eV": 0.0}, "C 2p": {"electrons_per_atom": 2.6, "centre_eV": -6.39, "lower_mark_eV": -10.0, "upper_mark_eV": -3.3}, "O 2p": {"electrons_per_atom": 4.4, "centre_eV": -5.33, "lower_mark_eV": -10.1, "upper_mark_eV": -3.0}, "N 2p": {"electrons_per_atom": 3.0, "centre_eV": -5.6, "lower_mark_eV": -9.9, "upper_mark_eV": -2.7}, "H 1s": {"electrons_per_atom": 0.7, "centre_eV": -6.99, "lower_mark_eV": -10.7, "upper_mark_eV": -4.2}, "S 3p": {"electrons_per_atom": 4.3, "centre_eV": -2.79, "lower_mark_eV": -6.7, "upper_mark_eV": -1.3}}, "shares_within_0.3_eV_of_the_valence_band_top_percent": {"Mn 3d": 64, "N 2p": 20, "S 3p": 3, "C 2p": 2, "the rest": 11}, "shares_within_0.3_eV_of_the_conduction_band_bottom_percent": {"O 2p": 52, "N 2p": 39, "H 1s": 5, "C 2p": 1, "the rest": 3}, "shares_of_the_highest_filled_state_percent": {"Mn 3d": 64, "N 2p": 16, "S 3p": 6, "C 2p": 3, "the rest": 12}, "shares_of_the_lowest_empty_state_percent": {"O 2p": 52, "N 2p": 40, "H 1s": 4, "C 2p": 1, "the rest": 3}, "other_spins_edge_below_the_valence_band_top_eV": 1.38, "other_spins_edge_above_the_conduction_band_bottom_eV": 0.0, "top_and_bottom_have_opposite_spins": false}, "structure": {"cell": {"a": 8.474, "b": 8.773, "c": 10.553, "alpha": 82.18, "beta": 84.38, "gamma": 69.79}, "sites": [["Mn", "1a", 0, 0, 0], ["C", "2i", 0.0342, 0.6686, 0.8796], ["C", "2i", 0.1199, 0.2154, 0.7578], ["C", "2i", 0.221, 0.1805, 0.1215], ["C", "2i", 0.2513, 0.8916, 0.3808], ["C", "2i", 0.2419, 0.9656, 0.7374], ["C", "2i", 0.2645, 0.3297, 0.5683], ["C", "2i", 0.291, 0.2875, 0.4313], ["C", "2i", 0.3017, 0.4293, 0.3345], ["C", "2i", 0.3346, 0.3801, 0.199], ["C", "2i", 0.3747, 0.7583, 0.0778], ["O", "2i", 0.0611, 0.7967, 0.5137], ["O", "2i", 0.326, 0.6866, 0.5489], ["N", "2i", 0.0422, 0.4202, 0.1636], ["N", "2i", 0.0709, 0.1819, 0.0933], ["N", "2i", 0.1251, 0.068, 0.8122], ["N", "2i", 0.2052, 0.3219, 0.1636], ["N", "2i", 0.2091, 0.7838, 0.4891], ["N", "2i", 0.2282, 0.2004, 0.6557], ["N", "2i", 0.2367, 0.8104, 0.0416], ["N", "2i", 0.3086, 0.0406, 0.6412], ["H", "2i", 0.0449, 0.3319, 0.7906], ["H", "2i", 0.1358, 0.968, 0.3365], ["H", "2i", 0.1676, 0.6245, 0.8937], ["H", "2i", 0.1577, 0.4416, 0.5801], ["H", "2i", 0.1865, 0.2509, 0.4102], ["H", "2i", 0.1848, 0.5337, 0.3393], ["H", "2i", 0.2763, 0.8343, 0.7528], ["H", "2i", 0.34, 0.8126, 0.3153], ["H", "2i", 0.3394, 0.0823, 0.1117], ["H", "2i", 0.3136, 0.9619, 0.4216], ["H", "2i", 0.3393, 0.4818, 0.1286], ["H", "2i", 0.3756, 0.3479, 0.599], ["H", "2i", 0.4042, 0.4701, 0.3538], ["H", "2i", 0.4069, 0.183, 0.4227], ["H", "2i", 0.4534, 0.2799, 0.1895], ["S", "2i", 0.4379, 0.3128, 0.8687]], "relaxed_in": "r²SCAN+rVV10", "starting_structure": "a measured one from the Crystallography Open Database"}, "ground_state": {"method": "r²SCAN+rVV10", "program": "our DFT code", "energy_above_hull_meV_per_atom": 286, "magnetic_order": "ferromagnetic", "kind_of_order_is_decided_in_this_method": false}, "notes_on_the_results": {"notes": ["What a shell has below the lowest energy that is counted, as in the 2s bands of N, O and F, is left out, so its count can be short. That limit may run through a band here, so the marks and centres of C 2p, O 2p and H 1s may depend on it.", "The remaining notes are on the crystal's structure and ground state.", "The magnetic order is undecided, since the lowest states are too close to rank with confidence. The spins lie 8.5 Å or more apart and hardly couple, so they would be paramagnetic at all but the lowest temperatures."]}, "run_times": {"this_property": ["Our DFT code, r²SCAN+rVV10 single point with density of states (73 atoms, 36 k-points, 294-point k-mesh for the density of states, spin-polarised): 7.8 min on 16 vCPUs (AMD EPYC)."]}}